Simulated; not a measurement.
{"formula": "LaPtGa", "space_group": "Pnma", "property": "Bader charges", "method": {"name": "r²SCAN, with Bader's analysis of the density", "program": "our DFT code", "known_error": "In our tests on over 100 crystals, our DFT code's and VASP's mean charges of an element differed by 0.01 e in the median, and by about 0.3 e at most, in perchlorates, where our DFT code's match a calculation with all the electrons."}, "notes": ["A Bader charge is not an oxidation state: in a salt it's usually smaller, and in an alloy it also counts how the atoms share the space.", "Our own script averages the atoms' charges, and gives any maximum of the density on a bond between two like atoms of a non-metal or metalloid to those atoms.", "Electrons between the atoms, as in an electride, count as an atom's unless the density has a maximum there.", "The values leave out spin–orbit coupling."], "caution": "The crystal's structure or ground state is in some doubt; see the notes after the results.", "values": {"mean_charges_e": {"La": 1.5, "Pt": -1.58, "Ga": 0.08}, "mean_basin_volumes_Å3": {"La": 21.2, "Pt": 26.6, "Ga": 16.9}}, "structure": {"cell": {"a": 7.28, "b": 4.54, "c": 7.839}, "sites": [["La", "4c", 0.0244, 0.25, 0.1948], ["Pt", "4c", 0.2848, 0.25, 0.9002], ["Ga", "4c", 0.1623, 0.25, 0.5746]], "relaxed_in": "r²SCAN", "starting_structure": "a calculated one from the Materials Project"}, "ground_state": {"method": "r²SCAN", "program": "our DFT code", "energy_above_hull_meV_per_atom": 0, "magnetic_order": "none"}, "notes_on_the_results": {"notes": ["The remaining notes are on the crystal's structure and ground state.", "Only estimates put some other structures of this formula higher, so one may still be lower. They rest partly on a stored DFT result in ABINIT's r²SCAN, shifted by a fit to the scale of our DFT code's r²SCAN, and partly on a structure that a learned potential relaxed, and DFT didn't."]}, "run_times": {"this_property": ["Our DFT code, r²SCAN single point with Bader charges (12 atoms, 350 k-points): 13 s on 16 vCPUs (AMD EPYC)."]}}